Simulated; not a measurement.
{"formula": "La3Pt4Al2", "space_group": "C2/m", "property": "optical response and colour of a metal", "method": {"name": "r²SCAN", "program": "dft", "known_error": "In our tests on 21 metals, its reflectance near 633 nm missed the measured one by 4 percentage points in the median, but by 19 to 28 in copper, TiN and AuAl₂, and in an earlier test by 38 in VN."}, "notes": ["The spectrum is that of independent particles, without local fields or spin–orbit coupling. The free electrons' damping isn't calculated, but taken as 0.1 eV. The transitions between bands are smeared by 0.1 eV, and their lifetimes, which would smooth peaks and dips, are left out.", "A reflectance is a flat surface's at normal incidence, and the colour is that of its mirror reflection in daylight. They and ε are means over polarisations. The film is free-standing and has that mean ε, and the sunlight is AM1.5G. The sphere is far smaller than the wavelength, and a value for a range is a mean over photon energy. The dip is the lowest clear local minimum from 390 to 750 nm, and its place is only rough.", "r²SCAN misplaces the f levels of La, so the transitions from or to them are unreliable.", "The lowest plasmon is taken as the first energy at which ε₁ rises through zero with an ε₂ under 2, or under 5 if that zero is sharp. The strongest peak of energy loss can lie far higher. Over 8 eV ε₁ often grazes zero, so the plasmon can be many eV wide, and another zero could have counted. Its energy hasn't been tested against measurement."], "structure": {"cell": {"a": 11.645, "b": 4.271, "c": 8.898, "beta": 114.8}, "sites": [["La", "2a", 0, 0, 0], ["La", "4i", 0.3698, 0, 0.297], ["Pt", "4i", 0.0923, 0, 0.4166], ["Pt", "4i", 0.2937, 0, 0.9187], ["Al", "4i", 0.3233, 0, 0.6487]], "relaxed_in": "r²SCAN", "starting_structure": "a calculated one from the Alexandria database"}, "values": {"unscreened_plasma_energy_of_free_electrons_eV": 3.47, "least_unscreened_plasma_energy_over_polarisations_eV": 2.9, "polarisation_of_plasmon_and_onset": "in the direction in which the crystal conducts best", "lowest_plasmon_eV": 13.02, "interband_onset_eV": null, "reflectance_percent": {"450 nm": 42, "550 nm": 46, "633 nm": 54, "650 nm": 55}, "permittivity_at_633_nm": {"ε1": -3.8, "ε2": 13}, "dip_in_reflectance": {"wavelength_nm": 470, "reflectance_percent": 41}, "interband_ε2": {"0.5 eV": 80, "0.75 eV": 48, "1 eV": 32, "1.25 eV": 25, "1.5 eV": 22, "2 eV": 13, "3 eV": 12, "5 eV": 8.3}, "plasmonic_quality_−ε1/ε2_at_633_nm": 0.28, "colour_CIELAB": {"L*": 74, "a*": 4, "b*": 6, "C*": 7}, "sunlight_absorbed_by_an_opaque_piece_percent": 42, "daylight_through_a_10_nm_film_percent": 35, "width_of_hyperbolic_range_eV": 0.0, "absorption_of_a_small_sphere_in_water_um2_per_um3": {"400 to 700 nm": 19, "700 to 1350 nm": 5.8}, "mean_interband_ε2_from_800_to_2500_nm": 37}, "ground_state": {"method": "r²SCAN", "program": "dft", "energy_above_hull_meV_per_atom": 50, "magnetic_order": "none"}, "notes_on_the_results": {"notes": ["The free electrons' plasma energy is 3.47 eV (4.1 along b, 3.3 at 8° from c and 2.9 nearly perpendicular to the bc plane). The plasmon is given for light polarised in the direction in which the crystal conducts best. That polarisation's ε₁ first rises through zero at 2.42 eV, but with an ε₂ of 12 that is too damped to count as a plasmon. The lowest zero that is sharp, or has little loss, is the plasmon at 13.02 eV.", "Up to 8 eV, the mean ε₂ of the transitions between bands has a local peak of 13 at 3.3 eV. For light polarised in the direction in which the crystal conducts best, the ε₂ of the transitions between bands is already over 1 at 0.3 eV, the lowest energy that is looked at, so no onset is given. A clear window, in which it stays under 1 just above the plasmon, is looked for only where the plasmon lies under 5 eV.", "At 633 nm, depending on the polarisation, the reflectance runs from 50 to 57%, a contrast of 7 points.", "The absorption of a small sphere of it in water has no strong, clear peak between 0.5 and 5 eV, but rises to 57 μm² per μm³ by 5 eV. The sphere's plasmon needs ε₁ near −3.5 and a small ε₂.", "From 3.14 eV to 3.94 eV, ε₁ is negative for one polarisation and positive for another, and that is the widest of several such stretches. But to count as hyperbolic it has to be larger in size than ε₂ in both, and no such range is 0.05 eV wide. Within that stretch it comes nearest at 3.46 eV, where ε is −2.2 + 13i along b and 2.3 + 14i at 53° from c."]}, "run_times": {"this_property": ["r²SCAN single point with independent-particle optics (9 atoms, 288 k-points, 170 bands, k·p interpolation between the k-points): 3.0 min on 4 vCPUs (AMD EPYC)."]}}